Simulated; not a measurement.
{"property": "capture of carriers at a defect's level", "host": "germanium", "formula": "Ge", "space_group": "Fd-3m", "defect": "As on a site of Ge next to C on a site of Ge", "symbol": "As_Ge–C_Ge", "level": "(0/-1)", "series": ["Capture at the levels of As_Ge–C_Ge in germanium", "Capture at the (0/-1) level of As_Ge in germanium, alone and with a neighbouring defect", "Capture at the (0/-1) level of C_Ge in germanium, alone and with a neighbouring defect"], "method": "Every value is calculated by DFT, and not measured, in our plane-wave PAW DFT code. Each is under its method's name: the screened hybrid HSE06; DD-r²SCAN, which is r²SCAN with a share of 1/ε∞ = 0.065 of unscreened exact exchange; the middle-range hybrid HISS; or plain r²SCAN, whose gap is too narrow. The cell has 216 sites, on the measured lattice (at 298 K, doi:10.1107/S0021889875010965), with a shifted 2×2×2 k-mesh and smooth cutoffs centred on 390 eV (HSE06, DD-r²SCAN, HISS and r²SCAN). The defect's runs and the band edges take large frozen cores for Ge. Each charge's start came from a search of many sites, shapes and spins in r²SCAN and HSE06, on an earlier build. HSE06 relaxed those starts. To find two states that a downhill path joins, one charge's structure is then given the other charge and relaxed. Each method relaxed both states at those spins, and followed each along the line through the minima, with closed shells kept unpolarised. Lower electronic states were searched for at both minima's structures, and not at the other points. The points take a looser SCF tolerance than the default, which moved a test's energy by under 0.2 meV. Where the carrier leaves its orbital on the defect, the difference of the two curves is extended as a straight line. Levels have Kumagai and Oba's correction (Phys. Rev. B 89, 195205), and count from that method's own band edges. Cross-sections follow Alkauskas, Yan and Van de Walle (Phys. Rev. B 90, 075202), on each method's anharmonic curves. All take HSE06's electron–phonon coupling with the bands within 26 meV of the edge, uncorrected for the cell's charge, and a point charge's Sommerfeld factor at HSE06's harmonic mean mass. That analysis is by our own code. There is no spin–orbit coupling, dispersion term, vibrational entropy or narrowing of the gap by vibrations.", "lab_check": {"result": "This kind missed most of the marks that were set before it was compared with measurements. Only its levels passed. The figures are HSE06's, mostly for Si, Ge and GaN, and no gate oxide or silicon nitride was checked.", "levels": "Passed in HSE06 and DD-r²SCAN, and missed in the other two. 55 of 57 were found, and missed by 0.13 eV on average (10% of the gap), and by up to 0.67. DD-r²SCAN's missed by 0.13, HISS's by 0.18 and r²SCAN's by 0.28. Differences within a host missed by 0.14 eV, which is 90% of their mean size, though those over 0.2 eV had the right sign in 93% of pairs. The only three in oxides (Ga₂O₃ and ZnO) were all about 0.4 eV too shallow (34 to 71% of their depth). HSE06's gaps of GaN and AlN are 8% too narrow, and the other hybrids' 5 to 16% too wide. Oxides' gaps may be further off.", "relaxation_energies": "Missed. 20 were too large by 0.17 eV on average (53% of the measured mean), as an offset and not a factor, and the other hybrids' were larger still. In GaN about 0.07 eV of that comes from how the measured ones are defined. Changes within a host were good to 28%, and those over 0.1 eV had the right sign in 96% of pairs. Ten phonon energies were 37% too low, largely as they leave out the ions beyond the cell.", "light": "Missed. All 16 energies were too low, by 0.45 eV on average (17%; DD-r²SCAN's missed by 12% and HISS's by 11%) and by up to 1.3 in ZnO, though changes over 0.2 eV within a host all had the right sign. Ten widths in GaN were within 11% on average, but their order was unreliable.", "cross_sections": "Missed badly. 30 of 44 got a value. The 16 that release under three times their relaxation energy were off by a median factor of 10, and by up to 10⁵. The other 14 were off by a median factor of about 6,000, and by up to 10¹⁰ or more, nearly all too low, as were all 7 at attractive centres.", "barriers": "Missed. The cross-sections' own had a value for only 11, which missed by 0.02 eV on average, or as much as their size. Of the 16 classical barriers on the curves, 8 were under 0.1 eV, and the rest were 0.12 to 2.3 eV. So a high barrier or a small cross-section here doesn't show that the real capture is slow."}, "known_error": "A random sample, of 69 levels of 25 defects, was repeated in HSE06 in a cell about twice as large, at one k-point. In gaps over 2 eV the levels moved by 0.3% of the gap on average, the relaxation energies by 1.5% of their mean and the barriers by 5% of theirs. In narrower gaps those were 1.3%, 7% and 27%, the last mostly in a few cases. Cross-sections typically moved under twofold, but at worst by over 10⁵ (in Ge). By the later, fuller set of those repeats, about one in nine distances between the minima, and one in seven Huang–Rhys factors, moved by 10% or more. Searching 26 crossings in all coordinates changed their barriers by about 20% of their mean, and lowered 5 by over 0.1 eV. In a small cell, VASP's HSE06 repeated 172 sums of the two relaxation energies to 0.3% of their mean in the wider gaps, and to 0.5% in the narrower. In one more it ended in another electronic state, and was 55% higher. A barrier that rests on an extended curve is rough. Searching 61 defects again, with three times the random moves, found a lower state at 7 of their 183 stable charges (4%).", "definitions": "Q is the mass-weighted distance along the straight line from the higher charge's minimum (x = 0) to the lower's (x = 1). A charge's relaxation energy is its energy at the other's structure above its own minimum. Its phonon energy is from the cell's curvature along Q about that minimum, and its Huang–Rhys factor counts the phonons in its relaxation. A barrier on the curves is the least classical energy at which the two states meet, with the carrier at its band's edge. Tunnelling or a crossing off the line can make a real activation energy far lower, and a repulsive centre's field adds to it. Marcus's is (released − λ)²/4λ, for the mean relaxation energy λ, where the two are within twofold. A capture is inverted if it releases more than the final charge's relaxation energy. Light's energies are vertical ones, between the level and that band's edge. They're given where they lie in the gap and both charges keep the carrier on the defect, and don't show that it glows. A width is at half height, for a Gaussian. It takes one vibration along the line for all those in the cell, and so is narrower than they would give wherever soft and stiff ones both take part. A cross-section is for direct capture by many phonons alone, into one final structure, and is the coefficient over √(3kT/m), with the density-of-states mass. It leaves out capture through excited or hydrogen-like states, other vibrations, Auger capture and light, so a real one can be far larger. The carrier is taken to be in its band, though many oxides trap holes by themselves. A host's atom between the sites, with an empty site beside it, has sometimes just swung aside by about 1 Å, with its bonds whole. A small v is a vacancy.", "notes_with_values_in_HSE06_unless_they_name_another_method": ["Some of these results are doubtful; see the notes after them."], "band_gap_eV": {"HSE06": 0.79, "DD-r²SCAN": 0.7, "HISS": 1.06, "r²SCAN": 0.45}, "level_above_valence_band_eV": {"HSE06": 0.6, "DD-r²SCAN": 0.57, "HISS": 0.86, "r²SCAN": 0.4}, "distance_between_the_minima_u½Å": {"HSE06": 1.56, "DD-r²SCAN": 1.42, "HISS": 1.52, "r²SCAN": 1.34}, "longest_move_of_an_atom_Å": {"HSE06": 0.19, "DD-r²SCAN": 0.18, "HISS": 0.14, "r²SCAN": 0.17}, "states": [{"charge": 0, "net_spin_μB": 1, "structure_in_HSE06": "One As lies on a 4-fold site of Ge, with 3 Ge at 2.47 Å and 1 C at 2.88 Å. One C lies 0.57 Å from a 4-fold site of Ge, with 3 Ge at 2.00 Å. Those two atoms are 2.88 Å apart.", "relaxation_energy_eV": {"HSE06": 0.13, "DD-r²SCAN": 0.13, "HISS": 0.16, "r²SCAN": 0.1}, "phonon_energy_meV": {"HSE06": 21, "DD-r²SCAN": 23, "HISS": 24, "r²SCAN": 22}, "Huang_Rhys_factor": {"HSE06": 6.3, "DD-r²SCAN": 5.6, "HISS": 6.8, "r²SCAN": 4.7}}, {"charge": -1, "net_spin_μB": 0, "structure_in_HSE06": "One As lies on a 4-fold site of Ge, with 3 Ge at 2.46 Å and 1 C at 3.09 Å. One C lies 0.76 Å from a 4-fold site of Ge, with 3 Ge at 1.94 Å. Those two atoms are 3.09 Å apart.", "relaxation_energy_eV": {"HSE06": 0.12, "DD-r²SCAN": 0.11, "HISS": 0.15, "r²SCAN": 0.08}, "phonon_energy_meV": {"HSE06": 21, "DD-r²SCAN": 22, "HISS": 25, "r²SCAN": 21}, "Huang_Rhys_factor": {"HSE06": 5.7, "DD-r²SCAN": 4.9, "HISS": 6.3, "r²SCAN": 3.9}}], "electron_capture": {"reaction": "As_Ge–C_Ge(0) + e⁻ → As_Ge–C_Ge(-1)", "centre": "neutral", "energy_released_eV": {"HSE06": 0.19, "DD-r²SCAN": 0.14, "HISS": 0.2, "r²SCAN": 0.05}, "barrier_rests_on_an_extended_curve_in": "HSE06 and DD-r²SCAN", "barrier_on_the_curves_eV": {"HSE06": 0.01, "DD-r²SCAN": 0.0, "HISS": 0.0, "r²SCAN": 0.01}, "Marcus's_barrier_eV": {"HSE06": 0.01, "DD-r²SCAN": 0.0, "HISS": 0.0, "r²SCAN": 0.01}, "emitted_light_eV": {"HSE06": 0.07}, "absorbed_light_that_frees_the_carrier_eV": {"HSE06": 0.33, "DD-r²SCAN": 0.26, "HISS": 0.36, "r²SCAN": 0.15}, "direct_multiphonon_cross_section_at_300_K_cm²": {"HSE06": 1.6e-14, "DD-r²SCAN": 1.6e-14, "HISS": 1.5e-14, "r²SCAN": 7.4e-15}, "its_range_among_the_hybrids_in_decades": 0.0, "in_HSE06": {"coupling_eV_per_u½Å": 0.026, "coupling_taken_at": "As_Ge–C_Ge(-1)", "Sommerfeld_factor_at_300_K": 1.0, "coefficient_at_300_K_cm³_per_s": 4.1e-07, "cross_section_cm²": {"150 K": 2.1e-14, "450 K": 1.3e-14}, "its_activation_energy_near_300_K_eV": -0.01}}, "hole_capture": {"reaction": "As_Ge–C_Ge(-1) + h⁺ → As_Ge–C_Ge(0)", "centre": "attractive", "energy_released_eV": {"HSE06": 0.6, "DD-r²SCAN": 0.57, "HISS": 0.86, "r²SCAN": 0.4}, "barrier_rests_on_an_extended_curve_in": "HSE06, DD-r²SCAN, HISS and r²SCAN", "barrier_on_the_curves_eV": {"HSE06": 0.47, "DD-r²SCAN": 0.43, "HISS": 1.15, "r²SCAN": 0.23}, "Marcus's_barrier_eV": {"HSE06": 0.43, "DD-r²SCAN": 0.43, "HISS": 0.8, "r²SCAN": 0.26}, "emitted_light_eV": {"HSE06": 0.46, "DD-r²SCAN": 0.44, "HISS": 0.7, "r²SCAN": 0.3}, "its_width_at_0_K_eV": {"HSE06": 0.13, "DD-r²SCAN": 0.13, "HISS": 0.15, "r²SCAN": 0.12}, "absorbed_light_that_frees_the_carrier_eV": {"HSE06": 0.72, "DD-r²SCAN": 0.68, "HISS": 1.02}, "no_cross_section": "No usable electron–phonon coupling was obtained."}, "agreement_between_methods": {"the_level_lies": {"in the gap's upper half": "HSE06, DD-r²SCAN, HISS and r²SCAN"}, "the_lower_barrier_on_the_curves_is": {"the electron's": "HSE06, DD-r²SCAN, HISS and r²SCAN"}, "the_electron's_capture_is": {"inverted": "HSE06, DD-r²SCAN and HISS", "not inverted": "r²SCAN"}, "the_hole's_capture_is": {"inverted": "HSE06, DD-r²SCAN, HISS and r²SCAN"}, "range_of_λ_among_the_hybrids_as_percent_of_its_mean": 28}, "atoms_in_HSE06": {"orbital_that_takes_the_carrier": "By Löwdin's projections at x = 0.5 and one k-point, which can make like atoms differ, it has 44% on C1 (mostly p) and 7% on As1 (mostly s), and 10% on the half of the atoms that is furthest from the defect.", "bonds_and_near_distances_that_change_most_Å_from_0_to_-1": ["Ge3–C1 1.999 → 1.937", "Ge2–C1 1.999 → 1.937", "Ge1–C1 1.999 → 1.937", "Ge2–Ge9 2.463 → 2.445", "Ge7–Ge1 2.463 → 2.445", "Ge3–Ge8 2.463 → 2.445"], "columns": "atom | place at x = 0, in Å from the defect's middle | move to x = 1, in Å | moments at x = 0 and 1, in μB", "nearest_atoms": ["As1 | 0.83 -0.83 0.83 | 0.01 -0.01 0.01 | 0.08 0.00", "C1 | -0.83 0.83 -0.83 | -0.11 0.11 -0.11 | 0.51 0.00", "Ge1 | -1.80 -0.63 -1.80 | 0.00 0.05 0.00 | 0.03 0.00", "Ge2 | -1.80 1.80 0.63 | 0.00 0.00 -0.05 | 0.03 0.00", "Ge3 | 0.63 1.80 -1.80 | -0.05 0.00 0.00 | 0.03 0.00", "Ge4 | -0.42 -2.33 2.33 | 0.02 -0.01 0.01 | 0.02 0.00", "Ge5 | 2.33 0.42 2.33 | 0.01 -0.02 0.01 | 0.02 0.00", "Ge6 | 2.33 -2.33 -0.42 | 0.01 -0.01 0.02 | 0.02 0.00", "Ge7 | -3.33 0.54 -3.33 | -0.01 -0.02 -0.01 | 0.02 0.00", "Ge8 | -0.54 3.33 -3.33 | 0.02 0.01 -0.01 | 0.02 0.00", "Ge9 | -3.33 3.33 -0.54 | -0.01 0.01 0.02 | 0.02 0.00"]}, "curves_in_HSE06": {"columns": "x | Q in u½Å | the cell's energy in eV above its own minimum, of As_Ge–C_Ge(0) | of As_Ge–C_Ge(-1). Brackets mark a point that the curve leaves out, as one charge's electrons are changing their state there or before it, and a dash one that wasn't obtained.", "points": ["-5.40 | -8.40 | (2.629) | –", "-3.82 | -5.94 | (1.099) | –", "-2.24 | -3.48 | 0.531 | (0.805)", "-1.02 | -1.59 | 0.130 | (0.430)", "0.00 | 0.00 | 0.000 | 0.123", "0.25 | 0.39 | 0.008 | 0.071", "0.50 | 0.78 | 0.033 | 0.032", "0.75 | 1.17 | 0.075 | 0.008", "1.00 | 1.56 | 0.134 | 0.000", "2.04 | 3.17 | 0.549 | 0.147", "3.10 | 4.82 | (1.191) | 0.591", "4.27 | 6.64 | – | 1.369", "5.63 | 8.76 | – | 2.559"]}, "host_crystal": {"primitive_cell_Å": ["0.0000 2.8289 -2.8289", "-2.8285 -2.8288 0.0000", "0.0000 2.8289 2.8289"], "supercell_matrix": [[3, 6, 3], [3, 0, 3], [3, 0, -3]], "nearest_image_Å": 17, "means_over_directions_in_HSE06": {"optical_permittivity": 15.36, "static_permittivity": 15.4}, "masses_of_one_band_and_valley_in_HSE06": {"electron": {"density_of_states": 0.21, "harmonic_mean": 0.12}, "hole": {"density_of_states": 0.39, "harmonic_mean": 0.077}}}, "notes_on_the_results": {"notes_with_values_in_HSE06_unless_they_name_another_method": ["In the search for starts this pair at 0 lay above its separated parts at every Fermi level, so there it isn't bound, and would last only while they can't move."]}, "run_times": ["HSE06 relaxation and search for lower electronic states in our DFT code, 3 runs (216 atoms): 43 to 51 s each on one H100.", "HSE06 in our DFT code: both charges' relaxations, the points of both curves, and the searches for lower electronic states (216 atoms): 431 s on one H100.", "HSE06 relaxation of the perfect supercell, and band edges in the primitive cell, in our DFT code (216 atoms): 19 s on one H200.", "HSE06 electron–phonon couplings with the band edges in our DFT code (216 atoms): 131 s on one H100.", "DD-r²SCAN in our DFT code: both charges' relaxations, the points of both curves, and the searches for lower electronic states (216 atoms): 576 s on one H100.", "DD-r²SCAN relaxation of the perfect supercell, and band edges in the primitive cell, in our DFT code (216 atoms): 21 s on one H200.", "HISS in our DFT code: both charges' relaxations, the points of both curves, and the searches for lower electronic states (216 atoms): 536 s on one H100.", "HISS relaxation of the perfect supercell, and band edges in the primitive cell, in our DFT code (216 atoms): 32 s on one H200.", "r²SCAN in our DFT code: both charges' relaxations, the points of both curves, and the searches for lower electronic states (216 atoms): 3,965 s on 32 vCPUs (AMD EPYC 9755).", "r²SCAN relaxation of the perfect supercell, and band edges in the primitive cell, in our DFT code (216 atoms): 46 s on 32 vCPUs (AMD EPYC)."]}